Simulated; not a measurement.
{"formula": "PdCuAl2", "space_group": "Fm-3m", "property": "plasma frequency and Fermi velocity", "method": {"name": "r²SCAN", "program": "The DFT code and BoltzTraP2 26.3.1", "known_error": "In our tests on 28 metals, its plasma frequencies missed the measured ones by 13% in the median and were mostly too high, most of all in the magnets Fe and FeSn, at 1.7 and 2.6 times the measured."}, "notes": ["BoltzTraP2 interpolated the bands from 328 irreducible k-points. The sums over the Fermi surface are at 300 K, without spin–orbit coupling. The plasma frequency is Drude's, unscreened. All electrons are taken to have one mean free path λ, which isn't calculated. Correlations that make electrons heavier are left out."], "structure": {"cell": {"a": 6.014}, "sites": [["Pd", "4a", 0, 0, 0], ["Cu", "4b", 0.5, 0.5, 0.5], ["Al", "8c", 0.25, 0.25, 0.25]], "relaxed_in": "r²SCAN", "starting_structure": "a calculated one from the Alexandria database"}, "values": {"plasma_frequency_eV": 7.64, "rms_fermi_velocity_1e5_m_per_s": 12.3, "resistivity_times_mean_free_path_1e-16_ohm_m2": 10.4}, "ground_state": {"method": "r²SCAN", "program": "dft", "energy_above_hull_meV_per_atom": 23, "magnetic_order": "none"}, "notes_on_the_results": {"notes": ["On their own k-mesh, these sums have 0.20 states per eV and atom at the Fermi level."]}, "run_times": {"this_property": ["r²SCAN single point with band energies, 5 runs (4 atoms, 9×9×9 k-mesh): from 5 s (bands at 56 k-points) to 8 s (bands at 328 k-points) on 4 vCPUs, summing to 33 s.", "BoltzTraP2, band interpolation and Boltzmann transport, 3 runs (4 atoms, 3 bands): from 6 s (328 irreducible k-points) to 7 s (145 irreducible k-points) on 4 vCPUs, summing to 20 s.", "Together these used 3.5 vCPU-minutes."]}}